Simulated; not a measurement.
{"fragment": "CH3CH(CH3)C(CH3)CH3", "formula": "C6H13", "face": "RuAl(110)", "about": "Part of a network of reactions for the thermal atomic layer deposition of RuAl on itself. The slab was cut from the crystal at rev-vdW-DF2's lattice (a = 2.993 Å), and is 6.3 Å thick, with its lowest 50% of atoms held and Al and Ru outermost. In rev-vdW-DF2 its surface energy is 42% above that of the lowest face that was tried, (100), at chemical potentials midway between those of the film's equilibria with its two neighbouring solids. In rev-vdW-DF2's tests of this slab with Cl, CO and an adatom, a finer k-mesh than the energies' moved an energy of adsorption by up to 0.007 eV (0.4%), a wider cell (where the site was the same) by 0.01 eV (0.6%), and more held layers by 0.05 eV (2.7%), where the percentages are of those energies' mean size. The clean slab has no moment in rev-vdW-DF2, but r²SCAN+rVV10 has a magnetic state that is 1 meV an atom lower, which isn't used.", "method": "Plane-wave PAW DFT. rev-vdW-DF2 made the structures and vibrations, from starts that learned potentials proposed, and r²SCAN+rVV10, optB88-vdW and RPBE are single points on those structures. optB88-vdW is close kin to rev-vdW-DF2, so their agreement shows little, and RPBE has no dispersion, so it binds large fragments too weakly. A star marks what is adsorbed. Each fragment is alone in its cell on a clean face, where a film that grows is crowded and rough. Energies are electronic, with no zero-point energy unless they say so. The slab is Al32Ru32, with its lowest 32 atoms held, in a cell of 1.01 nm² by 25 Å, with a dipole correction. Its k-mesh is 2×2 shifted for structures and 3×3 for energies, which are extrapolated from a Gaussian smearing of 0.2 eV. Each energy had a search for lower electronic states. rev-vdW-DF2's also tested for a magnet, and the other methods have spin only where it found one. Free molecules and solids were relaxed in rev-vdW-DF2 too, in cells and meshes of their own, and each method has one cutoff for them and the slab. Atoms count as bonded within 1.22 times the sum of their covalent radii plus 0.1 Å, and hollows of different stacking aren't told apart. Wavenumbers are with the slab held still, so by the reduced mass the stretch of a bond to one of its atoms is too low, by up to about half where that atom is much the lighter.", "search": "The learned potential PET-MAD relaxed 112 starts, which were made by docking it at random sites. It then tried 96 changes to the lowest. Another learned potential relaxed 144 more starts. DFT relaxed 5 of the proposed structures.", "known_errors": ["Against 9 binding energies of H, O and small molecules on Ru, Rh and Ir, derived from measurements, the mean absolute error was 0.33 eV (29% of the mean size) in rev-vdW-DF2, 0.49 (43%) in r²SCAN+rVV10, 0.33 (29%) in optB88-vdW and 0.29 (25%) in RPBE. In rev-vdW-DF2, all of them were too strong. RPBE's error is mostly that of NH₃ and two alkanes, which it binds too weakly or not at all. In rev-vdW-DF2, 7 differences between them of over 0.2 eV (0.61 on average) were 25% off, and 100% had the right sign. So rev-vdW-DF2 missed our pass mark (0.2 eV and 25%, with differences under 50% off and 85% right in sign). Trends between faces are barely tested. No measured case had a halogen, a precursor or a large ligand, or was on Mo or a compound.", "A random 75 early fragments were searched again, about three times as hard and from another seed. In rev-vdW-DF2 that found a state over 0.1 eV lower (3% of a mean formation energy) in 6 of them, by at most 0.8 eV. The larger ones among them had had about 50 to 65 starts on PET-MAD, where later ones have 112."], "first_starts_that_became_something_else_on_PET-MAD": {"CH3CH(CH3)C(CH2)CH3* + H*": 5}, "formation_energy_eV": {"reaction": "6 CH4(g) → CH3CH(CH3)C(CH3)CH3* + 5.5 H2(g)", "rev-vdW-DF2": 3.28, "r²SCAN+rVV10": 3.55, "optB88-vdW": 3.32, "RPBE": 5.6, "range": "2.32 eV, 59% of their mean size (0.27 eV without RPBE)", "signs": "agree"}, "in_rev-vdW-DF2": {"bonded": "C to 1 Ru (×2); H to 1 Ru", "bonds_to_the_slab_Å": {"C5–Ru(s)": [2.25], "C10–Ru(s)": [2.38], "H11–Ru(s)": [1.74]}, "own_bonds_Å": {"C1–C5": 1.52, "C5–C6": 1.53, "C5–C10": 1.49, "C10–H11": 1.29, "C10–C12": 1.54, "C10–C16": 1.53}, "bader_charge_e": -0.2, "bader_charges_e": {"C1": -0.02, "C5": -0.12, "C6": 0.01, "C10": -0.03, "C12": 0.03, "C16": 0.02}, "work_function_eV": {"clean": 4.91, "with_it": 3.94}, "d_band_centre_of_the_bonded_atoms_when_clean_eV": -0.83, "largest_move_of_a_slab_atom_Å": 0.36, "wavenumbers_cm-1": "61 71 78 137 170 203 220 240 274 280 284 324 374 408 423 433 553 684 734 856 898 927 950 967 996 1019 1062 1087 1124 1183 1206 1319 1330 1347 1356 1377 1384 1410 1418 1425 1428 1441 1453 1467 1696 2594 2872 2888 2917 2930 2932 2985 2998 3007 3009 3011 3029", "poses_and_their_eV_above_it_on_the_structures_mesh": [["C to 1 Ru (×2); H to 1 Ru", 0.0], ["H to 1 Ru; C to 1 Ru", 0.26]], "structure_Å": "C1 0.00 0.00 2.63; H2 0.36 -1.03 2.54; H3 -0.93 0.13 2.00; H4 -0.40 0.10 3.66; C5 1.12 0.99 2.35; C6 2.42 0.43 2.93; H7 2.62 -0.59 2.54; H8 2.33 0.34 4.03; H9 3.31 1.04 2.71; C10 0.85 2.43 2.65; H11 0.89 3.15 1.58; C12 1.94 3.20 3.41; H13 2.93 3.12 2.93; H14 2.01 2.83 4.44; H15 1.68 4.27 3.45; C16 -0.52 2.78 3.21; H17 -1.35 2.26 2.70; H18 -0.71 3.86 3.14; H19 -0.56 2.50 4.28; Ru(s) 1.10 1.97 0.32"}, "doubts": ["Some of these results are doubtful; see the notes after them."], "notes_on_the_results": {"doubts": ["In DFT 2 of its 5 starts didn't stay whole, and the lowest of those became CH3CH(CH3)C(CH2)CH3* + H*, so this minimum may be a high and short-lived one, whose energy is no guide to how strongly the face binds it."]}, "run_times": ["a search for a fragment's poses with the learned potential PET-MAD (83 atoms): 856 s on 16 vCPUs (Intel Xeon).", "relaxations with a learned potential, and not DFT (83 atoms): 15 s on one shared H100.", "rev-vdW-DF2 relaxation of a slab, 6 runs (64 to 83 atoms): 22 to 453 s each on 16 vCPUs (AMD EPYC, Intel Xeon).", "rev-vdW-DF2 single point on a slab, with a search for lower electronic states, 3 runs (64 to 83 atoms): 15 to 615 s each on 16 vCPUs (AMD EPYC, Intel Xeon).", "r²SCAN+rVV10 single point on a slab, with a search for lower electronic states, 2 runs (64 to 83 atoms): 202 to 212 s each on 16 vCPUs (Intel Xeon).", "optB88-vdW single point on a slab, with a search for lower electronic states, 2 runs (64 to 83 atoms): 29 to 41 s each on 16 vCPUs (AMD EPYC).", "RPBE single point on a slab, with a search for lower electronic states, 2 runs (64 to 83 atoms): 24 to 30 s each on 16 vCPUs (AMD EPYC).", "rev-vdW-DF2 force constants of an adsorbate by finite differences in the DFT code, 4 runs (83 atoms): 328 to 873 s each on 16 vCPUs (AMD EPYC, Intel Xeon)."]}